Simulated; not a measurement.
{"formula": "WGe2", "space_group": "I4/mmm", "property": "phonon spectrum", "method": {"name": "harmonic phonons by finite displacements in r²SCAN", "program": "The DFT code for the forces and phonopy 4.13 for the interpolation, with our own scripts for the force constants and sums", "known_error": "In our tests on crystals that r²SCAN makes metals without moments, the entropy at 298 K was typically 2% from the measured one and at worst 13% too low (13 crystals), the highest optical frequency at Γ, without any longitudinal shift, typically 4% and at worst 14% (14), and the zone's boundary wasn't tested."}, "notes": ["The force constants are from frozen waves at 13 distinct wavevectors, on a superlattice that is at least 13 Å across.", "The electrons are smeared by 0.15 eV, which weakens any anomaly that comes from the Fermi surface.", "The sums over the modes are given whether or not the crystal survives to each temperature, and leave out anharmonicity, thermal expansion and the electrons' part.", "The k-points can move a metal's low modes far: in our tests a denser mesh raised one by half in one metal, and made a large imaginary one real in another.", "An instability that the Fermi surface causes between the calculated wavevectors could be missed, as could a weak one to a uniform strain.", "The Debye temperature is that of a Debye spectrum with the same mean frequency, and can lie far from the usual one, which rests on the sound waves.", "The dispersion's lines are in the reciprocal axes of the conventional cell, and run from Γ up to the wave that doubles the primitive cell. A point with * is interpolated, which is least sure for the lowest branches, and can make a real mode imaginary.", "Wavevectors q are in the reciprocal axes of the conventional cell.", "The values leave out spin–orbit coupling.", "The remaining notes are on the crystal's structure and ground state.", "The measured crystal that matches it was made under high pressure, and may be only metastable at normal pressure.", "A real form can lie above another if it is made at high pressure or temperature. DFT can also misrank two forms, as r²SCAN puts rutile above anatase, and hcp Co above bcc."], "caution": "The crystal's structure or ground state is in some doubt; see the notes after the results.", "structure": {"cell": {"a": 3.323, "c": 8.179}, "sites": [["W", "2a", 0, 0, 0], ["Ge", "4e", 0, 0, 0.3377]], "relaxed_in": "r²SCAN", "starting_structure": "a calculated one from the Materials Project"}, "values": {"has_imaginary_modes": false, "highest_frequency_cm-1": 279, "optical_frequencies_at_gamma_cm-1": [165, 165, 184, 195, 195, 270], "frequencies_at_zone_boundary_cm-1": {"q = (1/2, 0, 1/2)": [96, 130, 148, 157, 160, 178, 191, 254, 260], "q = (0, 0, 1)": [117, 117, 138, 138, 152, 193, 193, 215, 256], "q = (1/2, 1/2, 0)": [118, 119, 169, 173, 175, 180, 236, 246, 246]}, "dispersion_cm-1": {"(ζ, 0, 0)": {"ζ = 0": [0, 0, 0, 165, 165, 184, 195, 195, 270], "ζ = 1/4*": [84, 84, 117, 154, 166, 178, 212, 215, 269], "ζ = 1/2": [97, 130, 147, 148, 155, 176, 211, 221, 278], "ζ = 3/4*": [111, 123, 137, 139, 169, 191, 203, 216, 265], "ζ = 1": [117, 117, 138, 138, 152, 193, 193, 215, 256]}, "(ζ, ζ, 0)": {"ζ = 0": [0, 0, 0, 165, 165, 184, 195, 195, 270], "ζ = 1/8*": [50, 61, 95, 166, 169, 194, 195, 204, 266], "ζ = 1/4": [93, 100, 142, 155, 171, 191, 217, 222, 264], "ζ = 3/8*": [114, 114, 147, 172, 175, 188, 229, 239, 256], "ζ = 1/2": [118, 119, 169, 173, 175, 180, 236, 246, 246]}, "(0, 0, ζ)": {"ζ = 0": [0, 0, 0, 165, 165, 184, 195, 195, 270], "ζ = 1/4*": [37, 37, 58, 163, 163, 194, 194, 199, 267], "ζ = 1/2": [71, 71, 108, 159, 159, 193, 193, 221, 260], "ζ = 3/4*": [100, 100, 141, 149, 149, 193, 193, 220, 256], "ζ = 1": [117, 117, 138, 138, 152, 193, 193, 215, 256]}}, "density_of_states": {"bin_width_cm-1": 20, "percent_of_modes": [0, 0, 1, 1, 3, 8, 11, 17, 19, 9, 7, 10, 9, 5]}, "mean_frequency_cm-1": 175, "mean_frequency_by_element_cm-1": {"W": 140, "Ge": 192}, "debye_temperature_of_the_mean_frequency_K": 335, "widest_gap_cm-1": 0, "zero_point_energy_meV_per_atom": 32.5, "vibrational_free_energy_meV_per_atom": {"50 K": 32, "100 K": 30, "200 K": 13, "298 K": -14, "600 K": -140, "1000 K": -367}, "vibrational_entropy_J_per_K_mol_atoms": {"50 K": 1.8, "100 K": 8.9, "200 K": 22.0, "298 K": 31.1, "600 K": 47.9, "1000 K": 60.5}, "isochoric_heat_capacity_J_per_K_mol_atoms": {"50 K": 5.4, "100 K": 15.2, "200 K": 21.7, "298 K": 23.4, "600 K": 24.6, "1000 K": 24.8}, "isochoric_specific_heat_at_298_K_J_per_g_K": 0.213, "mean_on_site_force_constant_N_per_m": {"W": 226, "Ge": 167}, "rms_displacement_along_one_axis_at_298_K_Å": {"W": 0.052, "Ge": 0.061}, "rms_displacement_along_one_axis_at_0_K_Å": {"W": 0.027, "Ge": 0.036}, "rms_displacement_by_axis_at_298_K_Å": {"W": {"c": 0.051, "perpendicular to c": 0.052}, "Ge": {"c": 0.058, "perpendicular to c": 0.062}}}, "ground_state": {"method": "r²SCAN", "program": "dft", "energy_above_hull_meV_per_atom": 127, "magnetic_order": "none"}, "notes_on_the_results": {"notes": ["The zone's boundary is listed only where a wave doubles the cell. The softest mode there has 99% of its kinetic energy on W, and moves the atoms mostly perpendicular to c. W moves furthest.", "The spectrum has no gap wider than 6 cm⁻¹.", "The remaining notes are on the crystal's structure and ground state.", "Another structure of this formula, one from the Materials Project in space group Pnma, lies 58 meV per atom below the crystal."]}, "run_times": {"this_property": ["r²SCAN single point (3 atoms, 4,096 k-points): 18 s on 4 vCPUs (AMD EPYC).", "r²SCAN single point, 35 runs: from 18 s (3 atoms, 4,096 k-points) to 68 s (12 atoms, 1,024 k-points) on 16 vCPUs (AMD EPYC), summing to 28 min.", "phonopy, phonon spectrum and thermal properties from given force constants (3 atoms): 2 s on 4 vCPUs (AMD EPYC).", "phonopy, phonon density of states from given force constants (3 atoms): 2 s on 4 vCPUs (AMD EPYC).", "phonopy, phonon dispersion from given force constants (3 atoms): 2 s on 4 vCPUs (AMD EPYC).", "Together these used 7.6 vCPU-hours."]}}